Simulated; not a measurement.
{"formula": "MgGa2O4", "space_group": "Imma", "property": "point defect", "of": {"defect": "Li on Mg's site"}, "method": {"name": "HSE06 supercell at one k-point, with the atoms held where r²SCAN left them after a search in PBEsol, and corrected for its size", "program": "VASP 6.6.1, with our DFT code for the band gap and the permittivities, and pydefect 0.10.1 for the correction", "known_error": "Only two deep acceptors' levels were checked, which were 0.06 and 0.13 eV deeper than measured; it binds localised holes less deeply than our study in r²SCAN, by up to 2 eV in the widest gaps."}, "notes": ["Charges from +1 to −1 were calculated, in a supercell of 84 atoms whose images lie 10.1 Å apart. There, at one mean-value k-point, away from Γ, VASP relaxed nine defect structures with PBEsol, and then, with r²SCAN, the best at each charge that the defect held. A relaxation stops, often at its first step in the second functional, once it is predicted to gain under 4 meV more in the first or 8 meV in the second, and that gain is counted. One that runs out of steps may have up to 50 meV left. The size correction (after Kumagai and Oba) uses a static permittivity of 9.1 to 10.5 by axis.", "Only the nearest neighbours are listed, so longer bonds may be left out.", "The remaining notes are on the crystal's structure and ground state.", "The gap in r²SCAN is typically 20 to 30% too narrow, by our tests."], "caution": "Some of these results are doubtful; see the notes after them.", "structure": {"cell": {"a": 5.814, "b": 5.898, "c": 8.241}, "sites": [["Mg", "4c", 0.25, 0.25, 0.25], ["Ga", "4a", 0, 0, 0], ["Ga", "4e", 0, 0.25, 0.6347], ["O", "8h", 0, 0.009, 0.2375], ["O", "8i", 0.2359, 0.25, 0.0003]], "relaxed_in": "r²SCAN", "starting_structure": "a calculated one from the Materials Project"}, "values": {"host_band_gap_eV": 4.55, "stable_charges": [0, -1], "further_charges_may_be_stable": true, "transition_levels": [{"charges": "0/-1", "above_valence_band_eV": 0.96, "below_conduction_band_eV": 3.59}]}, "ground_state": {"method": "r²SCAN", "program": "our DFT code", "energy_above_hull_meV_per_atom": 6, "magnetic_order": "none"}, "notes_on_the_results": {"notes": ["VASP then ran HSE06 on three of the defect's structures and on the perfect cell, with the atoms held. Those are the states that were stable in r²SCAN or might become so, and the hybrid hasn't tested any other charge. The valence-band top is the perfect cell's highest level, moved by r²SCAN's step from its k-point to the true top, and the gap of 4.5 eV is HSE06's by our DFT code.", "As the Fermi level rises through the gap, the defect's charge goes from 0 to −1. (0/−1) lies 0.96 eV above the valence-band top and 3.59 eV below the conduction-band bottom. No positive state was found to be stable in the gap (but no starting structure put a second hole into the first one's distortion).", "Counting from the valence-band top, the study from r²SCAN's energies, in the same gap, has (0/−1) at 1.56 eV. That study's energy at a charge of 0 isn't plain r²SCAN's, whose self-interaction tends to spread a carrier. The trapped hole's energy is taken from its orbital, as calculated in the same structure without that carrier.", "At a charge of −1, it has 6 O at 2.04 to 2.09 Å, where Mg had 6 O at 2.04 Å. At a charge of 0, with one unpaired electron and 73% of the atoms' spin on one O, it has 5 O at 1.89 to 2.08 Å, where Mg had 6 O at 2.04 Å (of which 1 O is now 2.35 Å away).", "With self-interaction taken out, the study in r²SCAN traps a hole 1.56 eV from the valence-band top, at a charge of 0. Methods can differ by half an eV or more on such a carrier, even on one structure.", "HSE06 often makes so wide a gap too narrow, by a few tenths of an eV or, in the widest, by over 2 eV, so levels may lie further from one edge or both than is given, and one just inside the true gap may be missed.", "The remaining notes are on the crystal's structure and ground state.", "The crystal lies 6 meV per atom above another structure of this formula, one from OQMD in space group P4_122."]}, "run_times": {"this_property": ["Our DFT code, r²SCAN single point (14 atoms, 4×4×4 k-mesh): 5 s on 4 vCPUs (Intel Xeon 6975P-C).", "Our DFT code, HSE06 single point with band energies (14 atoms, 48 k-points, bands at 1 k-point): 23 s on 16 vCPUs (AMD EPYC).", "Our DFT code, r²SCAN single point with band energies (14 atoms, 5×5×5 k-mesh, bands at 4 k-points): 8 s on 4 vCPUs (AMD EPYC).", "Our DFT code, r²SCAN DFPT Γ-point phonons, permittivity and Born charges with their ground state (14 atoms, 4×4×4 k-mesh, further k-points of its own for the field's response): 25 s on 16 vCPUs (AMD EPYC).", "pydefect, finite-size charge corrections, 18 runs: 2 to 3 s each on 4 vCPUs (AMD EPYC), summing to 43 s.", "Its runs, timed or not, include those on the perfect crystal, and the semilocal search for the defect's structures."]}}